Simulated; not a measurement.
{"material": "amorphous SiO₂/largely crystalline HfO₂ with an oxide layer of 50% Pr and 50% Zr", "family": "dipole layers between amorphous silica and largely crystalline hafnia", "design": {"dopant": "Zr", "codopant": "Pr", "share": 50}, "added_cations_1e14_per_cm2": {"Pr": 3.63, "Zr": 3.63}, "method": "Learned potentials made this structure. NEP89 quenched the two films, and PET-MAD relaxed them, and then, with every mass set to 25 u, melted the middle of the stack at 5000 K, held it at 3200 K for 4.5 ps, cooled it to 1400 K in 9 ps and then to 100 K, and relaxed it. r²SCAN in our DFT code at 500 eV (PAW, Γ point, dipole correction) then relaxed it for up to 12 steps, towards 0.12 eV/Å. Atoms tagged 0 stayed where the potentials put them, and those tagged 2 moved as one body. The undoped stacks' and crystalline oxides' values were calculated beforehand in our DFT code, with the same PAW files. A threshold shift is the vacuum step of a blank, which is the same stack with a layer of HfO₂, less this stack's. The learned potential is poor for open 4f shells, so it melted La in place of Pr, and only the DFT relaxation tells the two apart. There Pr is trivalent, with its 4f electrons held in the core, so their levels are left out of the gap.", "check_against_measurements": "This method missed its check: for six elements, differences between mean shifts were 0.32 V off, where 0.25 was allowed and predicting no change gives 0.44. That supports a large change's direction, and not its size. The other quantities are unchecked. No measured shift was compared for Pr. No measured shift was compared for Zr.", "limits": "There is no silicon channel, gate metal or fixed charge, and the layer was put at the interface by hand. The potentials have no explicit long-range electrostatics. PET-MAD's energies favour large dipoles more than r²SCAN's do, so it probably exaggerates differences between layers. The slab's free faces can set its gap. The melt's height is fixed by an assumed volume for each oxide, which the added thickness mostly repeats.", "note": "This is one small glass. Its step scatters from glass to glass by 0.6 to 1.2 V, depending on the layer, so only the mean of many is a prediction. A state's shares are as our DFT code divides it among the atoms, and another division would give other shares.", "caution": "Some of these results are doubtful; see the notes after them.", "zero_of_the_shifts": "The blank only adds HfO₂ to HfO₂, which should shift nothing, yet its vacuum step lies 0.26 ± 0.05 V from that of the stack with no layer, for an unknown cause. So the zero of these shifts is unsure by about that much, and those from the blank were mostly more negative than the measured ones.", "threshold_shift_of_all_cells_V": {"mean": -0.477, "standard_error": 0.066, "cells": 127, "mean_from_the_stack_with_no_layer": -0.214}, "r2SCAN": {"vacuum_step_hafnia_less_silica_eV": -2.351, "slab_gap_eV": 3.162, "highest_filled_state_shares": {"O": 0.95, "Si": 0.04, "Hf": 0.0, "Zr": 0.0, "Pr": 0.01}, "lowest_empty_state_shares": {"O": 0.41, "Si": 0.0, "Hf": 0.17, "Zr": 0.42, "Pr": 0.01}, "threshold_shift_V": 1.297, "largest_force_left_eV_per_angstrom": 0.16, "dopants": {"Pr": {"effective_coordination_number": 5.2, "oxygen_bond_angstrom": 2.413, "share_of_its_oxygens_on_Si": 0.63, "share_of_its_oxygens_on_Hf": 0.37}, "Zr": {"effective_coordination_number": 4.98, "oxygen_bond_angstrom": 2.047, "share_of_its_oxygens_on_Si": 0.25, "share_of_its_oxygens_on_Hf": 0.65}}, "Si_O_Si_bridges": 40, "oxygens_on_one_Si": 16, "O_O_bonds": 0}, "structure_from_the_learned_potentials": {"cell_angstrom": [10.5, 10.5, 29.0], "elements": "O Si O O O Si Si Si Si O O Si O O Si O O Si O O O Si O O O O O Si Si Si O O O O O Si O Si O Si O O O Si Si O O O Si Si O O Si O Si O O O O O O Si O O Si O O O O O O Si Hf O O Hf O Hf O Hf O O Hf O Hf O O O O O Hf Hf Hf O O Hf O O O Hf O Hf O Hf O O O O Hf Hf Hf Hf O Hf O O O Hf O O O O O Hf O Hf O O O O Hf O O O O Hf O O O O O Hf O O Zr Zr O O O O Zr O Pr O Pr O O Zr Pr O O Pr O O O O", "tags": "0001011010000111101011011110001101000101110000011001111010000110010101112222112111222211111122212211222211112211122221122121221111122111212222111111111111111111111111", "positions_angstrom": [[9.705, 2.914, 5.139], [5.353, 4.503, 6.55], [2.316, 9.972, 5.664], [6.09, 3.688, 10.511], [0.91, 6.389, 7.479], [9.458, 6.235, 11.742], [8.944, 8.91, 13.324], [0.956, 6.766, 5.88], [2.442, 8.439, 10.839], [6.154, 0.969, 7.745], [7.594, 1.298, 5.577], [10.492, 2.656, 8.289], [0.578, 3.699, 7.194], [7.651, 8.577, 10.114], [5.261, 2.341, 10.936], [1.669, 7.375, 9.855], [4.186, 2.567, 12.124], [9.18, 1.547, 5.916], [5.277, 9.934, 9.757], [6.654, 5.392, 6.17], [8.462, 5.325, 12.628], [3.379, 3.426, 13.232], [1.204, 1.643, 8.667], [2.557, 2.322, 14.117], [6.93, 3.396, 13.547], [0.033, 0.503, 10.412], [9.456, 2.149, 12.165], [7.882, 5.614, 7.176], [3.874, 9.891, 6.2], [2.011, 6.292, 8.665], [8.079, 10.042, 12.564], [6.413, 6.239, 9.84], [5.508, 2.968, 6.033], [3.894, 7.817, 11.235], [10.183, 0.298, 5.566], [0.75, 9.684, 6.129], [4.953, 0.424, 5.498], [7.769, 7.156, 9.481], [9.308, 1.839, 7.514], [1.543, 4.499, 11.119], [2.27, 9.859, 9.987], [2.714, 4.657, 12.292], [0.666, 5.363, 5.057], [6.073, 1.426, 6.18], [3.725, 6.947, 6.363], [9.153, 5.271, 6.331], [5.13, 4.514, 8.171], [1.994, 4.899, 9.583], [10.404, 2.076, 10.887], [10.303, 4.247, 5.872], [4.221, 5.457, 5.905], [9.841, 3.073, 9.703], [1.082, 0.077, 9.15], [2.834, 10.121, 16.234], [6.306, 4.715, 9.287], [3.804, 10.355, 7.764], [1.28, 2.887, 11.279], [2.442, 7.147, 5.427], [4.506, 8.368, 6.125], [0.769, 9.697, 7.762], [0.193, 8.203, 5.663], [7.161, 5.024, 13.581], [5.979, 6.036, 13.121], [7.91, 7.113, 7.826], [4.909, 0.551, 8.714], [1.832, 8.726, 12.329], [7.689, 4.542, 8.397], [4.481, 1.862, 9.596], [3.37, 6.848, 7.959], [4.217, 4.214, 14.354], [9.016, 6.358, 10.194], [9.639, 0.388, 15.29], [0.9, 6.594, 23.504], [0.892, 2.592, 21.936], [0.9, 5.117, 22.12], [4.398, 1.34, 23.517], [6.142, 9.012, 20.278], [1.095, 7.354, 19.804], [2.65, 5.444, 23.937], [0.767, 2.4, 19.747], [8.247, 1.073, 14.87], [6.126, 1.311, 20.034], [6.147, 4.003, 22.41], [6.15, 0.192, 23.943], [0.896, 1.337, 23.516], [7.896, 10.371, 22.122], [4.031, 0.812, 18.873], [0.925, 5.842, 18.285], [7.946, 3.703, 18.325], [9.742, 10.113, 16.674], [6.087, 10.308, 18.58], [4.454, 2.545, 19.733], [7.898, 6.593, 23.507], [4.395, 7.841, 21.929], [0.898, 10.372, 22.115], [1.27, 3.021, 16.093], [2.647, 2.634, 23.891], [7.893, 2.594, 21.931], [9.566, 1.246, 20.112], [9.484, 10.272, 18.615], [6.15, 7.883, 23.884], [7.897, 1.342, 23.515], [4.399, 10.368, 22.128], [2.648, 4.002, 22.415], [9.712, 3.78, 20.26], [9.619, 8.957, 20.183], [2.629, 9.013, 20.241], [2.875, 2.495, 16.942], [6.148, 9.255, 22.412], [9.647, 9.258, 22.401], [7.869, 7.102, 15.99], [4.335, 7.696, 19.892], [1.263, 8.388, 18.073], [4.399, 6.588, 23.512], [2.642, 7.886, 23.882], [9.64, 2.638, 23.893], [7.894, 7.843, 21.922], [9.648, 4.975, 18.598], [5.903, 7.417, 16.33], [9.649, 5.448, 23.934], [4.397, 5.117, 22.121], [5.593, 0.105, 16.621], [9.648, 7.889, 23.872], [2.57, 10.005, 18.209], [4.395, 2.59, 21.932], [2.647, 9.254, 22.407], [8.014, 6.206, 18.037], [7.944, 8.303, 14.44], [0.35, 1.461, 15.215], [2.866, 6.421, 19.891], [7.915, 7.634, 19.776], [9.649, 0.194, 23.932], [6.148, 5.442, 23.935], [9.642, 6.448, 20.005], [4.374, 8.794, 18.191], [7.876, 2.315, 19.833], [2.643, 0.192, 23.935], [0.254, 3.254, 17.918], [7.898, 5.121, 22.119], [0.9, 7.843, 21.918], [6.145, 2.634, 23.886], [9.646, 4.005, 22.416], [6.166, 3.85, 20.258], [1.013, 0.663, 18.719], [1.256, 6.724, 16.464], [7.784, 1.627, 12.97], [1.295, 4.907, 15.599], [4.397, 9.231, 13.963], [10.14, 9.768, 14.123], [9.901, 7.084, 16.128], [4.591, 8.878, 15.915], [2.929, 7.469, 15.553], [6.008, 9.087, 11.54], [6.284, 1.273, 11.613], [4.752, 2.345, 15.906], [9.571, 7.712, 12.437], [0.386, 5.454, 11.702], [6.362, 4.918, 18.512], [3.853, 6.653, 13.374], [7.838, 0.922, 18.314], [7.572, 5.364, 15.149], [2.126, 10.316, 13.891], [7.782, 8.914, 18.263], [2.598, 3.243, 20.164], [6.035, 6.514, 19.687], [5.026, 3.556, 17.96]]}, "structure_after_r2SCAN": {"cell_angstrom": [10.5, 10.5, 29.0], "elements": "O Si O O O Si Si Si Si O O Si O O Si O O Si O O O Si O O O O O Si Si Si O O O O O Si O Si O Si O O O Si Si O O O Si Si O O Si O Si O O O O O O Si O O Si O O O O O O Si Hf O O Hf O Hf O Hf O O Hf O Hf O O O O O Hf Hf Hf O O Hf O O O Hf O Hf O Hf O O O O Hf Hf Hf Hf O Hf O O O Hf O O O O O Hf O Hf O O O O Hf O O O O Hf O O O O O Hf O O Zr Zr O O O O Zr O Pr O Pr O O Zr Pr O O Pr O O O O", "tags": "0001011010000111101011011110001101000101110000011001111010000110010101112222112111222211111122212211222211112211122221122121221111122111212222111111111111111111111111", "positions_angstrom": [[9.705, 2.914, 5.139], [5.353, 4.503, 6.55], [2.316, 9.972, 5.664], [6.092, 3.687, 10.492], [0.91, 6.389, 7.479], [9.537, 6.331, 11.642], [9.099, 9.079, 13.05], [0.956, 6.766, 5.88], [2.502, 8.428, 10.803], [6.154, 0.969, 7.745], [7.594, 1.298, 5.577], [10.492, 2.656, 8.289], [0.578, 3.699, 7.194], [7.698, 8.547, 10.145], [5.242, 2.356, 10.883], [1.684, 7.363, 9.867], [4.159, 2.6, 12.069], [9.18, 1.547, 5.916], [5.261, 9.949, 9.763], [6.654, 5.392, 6.17], [8.502, 5.556, 12.599], [3.47, 3.601, 13.12], [1.204, 1.643, 8.667], [2.581, 2.593, 14.056], [6.953, 3.578, 13.306], [0.073, 0.529, 10.445], [9.504, 2.248, 12.162], [7.882, 5.614, 7.176], [3.874, 9.891, 6.2], [2.011, 6.292, 8.665], [8.177, 10.184, 12.344], [6.445, 6.231, 9.843], [5.508, 2.968, 6.033], [3.972, 7.824, 11.148], [10.183, 0.298, 5.566], [0.75, 9.684, 6.129], [4.953, 0.424, 5.498], [7.79, 7.15, 9.466], [9.308, 1.839, 7.514], [1.564, 4.529, 11.067], [2.278, 9.864, 9.993], [2.781, 4.78, 12.175], [0.666, 5.363, 5.057], [6.073, 1.426, 6.18], [3.725, 6.947, 6.363], [9.153, 5.271, 6.331], [5.13, 4.514, 8.171], [1.998, 4.883, 9.533], [10.442, 2.116, 10.88], [10.303, 4.247, 5.872], [4.221, 5.457, 5.905], [9.865, 3.101, 9.702], [1.089, 0.079, 9.144], [2.943, 10.604, 15.861], [6.31, 4.722, 9.272], [3.804, 10.355, 7.764], [1.333, 2.916, 11.268], [2.442, 7.147, 5.427], [4.506, 8.368, 6.125], [0.769, 9.697, 7.762], [0.193, 8.203, 5.663], [7.119, 5.209, 13.406], [6.001, 6.294, 12.951], [7.91, 7.113, 7.826], [4.909, 0.551, 8.714], [1.948, 8.658, 12.326], [7.689, 4.542, 8.397], [4.446, 1.873, 9.565], [3.37, 6.848, 7.959], [4.345, 4.382, 14.203], [9.084, 6.356, 10.102], [9.724, 0.562, 15.03], [0.86, 7.089, 23.105], [0.852, 3.086, 21.537], [0.86, 5.612, 21.722], [4.358, 1.835, 23.118], [6.083, 9.491, 19.901], [1.104, 7.764, 19.445], [2.61, 5.938, 23.538], [0.72, 2.966, 19.266], [8.264, 1.128, 14.684], [6.114, 1.794, 19.661], [6.108, 4.498, 22.011], [6.11, 0.686, 23.544], [0.856, 1.832, 23.117], [7.856, 10.865, 21.723], [4.079, 1.261, 18.364], [1.066, 6.136, 18.039], [7.843, 4.249, 17.934], [9.872, 10.312, 16.428], [6.102, 10.78, 18.228], [4.409, 2.986, 19.359], [7.858, 7.088, 23.108], [4.355, 8.335, 21.53], [0.858, 10.867, 21.716], [1.156, 3.381, 15.714], [2.607, 3.128, 23.492], [7.853, 3.088, 21.532], [9.546, 1.8, 19.724], [9.455, 10.772, 18.308], [6.111, 8.378, 23.485], [7.857, 1.836, 23.116], [4.359, 10.863, 21.729], [2.608, 4.496, 22.016], [9.681, 4.319, 19.824], [9.56, 9.465, 19.836], [2.602, 9.506, 19.841], [2.523, 2.838, 16.876], [6.108, 9.75, 22.013], [9.607, 9.752, 22.002], [7.806, 7.273, 15.702], [4.317, 8.156, 19.523], [1.339, 8.727, 17.679], [4.359, 7.082, 23.113], [2.602, 8.381, 23.483], [9.6, 3.132, 23.494], [7.854, 8.338, 21.523], [9.578, 5.542, 18.032], [5.846, 7.617, 16.046], [9.609, 5.943, 23.536], [4.357, 5.612, 21.722], [5.671, 0.408, 16.233], [9.608, 8.383, 23.473], [2.524, 10.452, 17.844], [4.355, 3.084, 21.532], [2.607, 9.749, 22.008], [7.819, 6.717, 17.759], [8.154, 8.449, 14.21], [0.346, 1.712, 14.914], [2.868, 6.874, 19.644], [7.853, 8.099, 19.4], [9.609, 0.688, 23.533], [6.108, 5.936, 23.536], [9.626, 6.981, 19.487], [4.337, 9.22, 17.814], [7.856, 2.856, 19.421], [2.604, 0.686, 23.536], [0.038, 3.715, 17.428], [7.858, 5.615, 21.72], [0.86, 8.337, 21.519], [6.105, 3.129, 23.487], [9.606, 4.5, 22.017], [6.073, 4.324, 19.864], [0.984, 1.095, 18.42], [1.317, 6.973, 16.226], [7.76, 1.766, 12.85], [1.544, 5.276, 15.215], [4.465, 9.476, 13.683], [10.281, 9.943, 13.877], [9.797, 6.784, 16.2], [4.638, 9.182, 15.637], [2.936, 7.838, 15.339], [6.058, 9.11, 11.541], [6.232, 1.278, 11.585], [4.454, 2.459, 15.817], [9.751, 7.847, 12.233], [0.413, 5.462, 11.68], [6.214, 5.394, 18.106], [3.793, 6.782, 13.286], [7.824, 1.431, 17.93], [7.448, 5.505, 15.011], [2.194, 10.544, 13.596], [7.744, 9.411, 17.933], [2.563, 3.704, 19.794], [5.958, 6.962, 19.37], [4.901, 3.96, 17.595]]}, "notes_on_the_results": {"known_limit": "Where our DFT code holds a lanthanide's 4f shell in the core, it uses pslibrary's PAW files with an added f projector. That projector was set by agreement with VASP, so a repeat in VASP isn't wholly independent. "}, "run_times": ["melt and quench of 2 cells with the learned potential PET-MAD, 64 runs (166 atoms): 2,256 to 5,454 s each on 4 vCPUs (AMD EPYC, Intel Xeon).", "r²SCAN relaxation in our DFT code, 128 runs (166 atoms): 138 to 1,035 s each on 16 vCPUs (AMD EPYC, Intel Xeon).", "HSE06 single point in our DFT code, 4 runs (166 atoms): 427 to 1,024 s each on 16 vCPUs (AMD EPYC, Intel Xeon)."]}